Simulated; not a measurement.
{"series": "Ions by the loss of F from BF₃₋ₙ(OH)ₙ, in the gas", "what_changes": "the number of F ligands that OH replaces, n", "about": "These values are gathered from the members' own records, and the series may have further members that aren't given here. A pair of members is compared in the methods that have both. The methods disagree on it if two put it in opposite orders, each by more than any stated margin, and it's otherwise too close to tell if one is within that margin. Signs are counted likewise. A percentage is null where the mean size is within the margin. Agreement between methods doesn't show that they're right.", "quantities": [{"quantity": "the threshold at 0 K of dissociative attachment, with the electron on what is lost, in eV", "methods_and_checks": ["A threshold is the least energy that an electron has to bring for the parts at rest, with no barrier or resonance calculated, and a negative one means that the step gives out energy. Single points in PySCF, in a triple-zeta basis with diffuse functions (quadruple zeta for CCSD(T)), on ωB97X-D3(BJ) structures, with a shared spin–orbit shift and, unless the value is vertical, zero-point energy. A member may never have been made. Each ion has the lowest form that any start reached. Other isomers weren't searched for, and may lie lower. Thresholds of attachment aren't checked against measurements."], "members": [{"member": "e⁻ + BF3 → BF2 + F⁻", "ωB97M-V": 4.0, "PBE0-D3(BJ)": 3.89, "r²SCAN-D4": 3.84, "B2GP-PLYP-D3(BJ)": 3.89, "CCSD(T)": 3.98}, {"member": "e⁻ + BF2(OH) → BF(OH) + F⁻", "ωB97M-V": 3.95, "PBE0-D3(BJ)": 3.84, "r²SCAN-D4": 3.79, "B2GP-PLYP-D3(BJ)": 3.84, "CCSD(T)": 3.92}, {"member": "e⁻ + BF(OH)2 → B(OH)2 + F⁻", "ωB97M-V": 3.93, "PBE0-D3(BJ)": 3.81, "r²SCAN-D4": 3.76, "B2GP-PLYP-D3(BJ)": 3.81, "CCSD(T)": 3.89}], "agreement": {"margin": 0.05, "all methods": {"on_each_member's_sign": {"agree": 3, "disagree": 0}, "on_each_pair's_order": {"agree": 1, "disagree": 0, "too_close_to_tell": 2}}, "PBE0-D3(BJ) against ωB97M-V": {"on_each_member's_sign": {"agree": 3, "disagree": 0}, "on_each_pair's_order": {"agree": 1, "disagree": 0, "too_close_to_tell": 2}, "mean_difference": -0.113, "mean_absolute_difference_as_percent_of_the_mean_size": 2.9, "mean_absolute_difference_in_changes_between_members_as_percent_of_their_mean_size": null}, "r²SCAN-D4 against ωB97M-V": {"on_each_member's_sign": {"agree": 3, "disagree": 0}, "on_each_pair's_order": {"agree": 1, "disagree": 0, "too_close_to_tell": 2}, "mean_difference": -0.163, "mean_absolute_difference_as_percent_of_the_mean_size": 4.1, "mean_absolute_difference_in_changes_between_members_as_percent_of_their_mean_size": null}, "B2GP-PLYP-D3(BJ) against ωB97M-V": {"on_each_member's_sign": {"agree": 3, "disagree": 0}, "on_each_pair's_order": {"agree": 1, "disagree": 0, "too_close_to_tell": 2}, "mean_difference": -0.113, "mean_absolute_difference_as_percent_of_the_mean_size": 2.9, "mean_absolute_difference_in_changes_between_members_as_percent_of_their_mean_size": null}, "CCSD(T) against ωB97M-V": {"on_each_member's_sign": {"agree": 3, "disagree": 0}, "on_each_pair's_order": {"agree": 1, "disagree": 0, "too_close_to_tell": 2}, "mean_difference": -0.03, "mean_absolute_difference_as_percent_of_the_mean_size": 0.8, "mean_absolute_difference_in_changes_between_members_as_percent_of_their_mean_size": null}}}, {"quantity": "the threshold at 0 K of dissociative ionisation, in eV", "methods_and_checks": ["A threshold is the least energy that an electron has to bring for the parts at rest, with no barrier or resonance calculated, and a negative one means that the step gives out energy. Single points in PySCF, in a triple-zeta basis with diffuse functions (quadruple zeta for CCSD(T)), on ωB97X-D3(BJ) structures, with a shared spin–orbit shift and, unless the value is vertical, zero-point energy. A member may never have been made. Each ion has the lowest form that any start reached. Other isomers weren't searched for, and may lie lower. The check that follows covers only the members that are marked as within it. On 16 measured thresholds of dissociative ionisation (of halomethanes, three hydrides and three carbonyls), ωB97M-V is off by a mean of 0.25 eV (2.1%), which passes the limit of 3% that was set beforehand, as do its trends."], "members": [{"member": "e⁻ + BF2(OH) → BF(OH)⁺ + F + 2 e⁻", "ωB97M-V": 14.77, "PBE0-D3(BJ)": 14.77, "r²SCAN-D4": 14.85, "B2GP-PLYP-D3(BJ)": 14.79, "CCSD(T)": 14.89}, {"member": "e⁻ + BF(OH)2 → B(OH)2⁺ + F + 2 e⁻", "ωB97M-V": 13.9, "PBE0-D3(BJ)": 13.89, "r²SCAN-D4": 13.96, "B2GP-PLYP-D3(BJ)": 13.91, "CCSD(T)": 14.05}], "agreement": {"margin": 0.05, "all methods": {"on_each_member's_sign": {"agree": 2, "disagree": 0}, "on_each_pair's_order": {"agree": 1, "disagree": 0}}, "PBE0-D3(BJ) against ωB97M-V": {"on_each_member's_sign": {"agree": 2, "disagree": 0}, "on_each_pair's_order": {"agree": 1, "disagree": 0}, "mean_difference": -0.005, "mean_absolute_difference_as_percent_of_the_mean_size": 0.0, "mean_absolute_difference_in_changes_between_members_as_percent_of_their_mean_size": 1.1}, "r²SCAN-D4 against ωB97M-V": {"on_each_member's_sign": {"agree": 2, "disagree": 0}, "on_each_pair's_order": {"agree": 1, "disagree": 0}, "mean_difference": 0.07, "mean_absolute_difference_as_percent_of_the_mean_size": 0.5, "mean_absolute_difference_in_changes_between_members_as_percent_of_their_mean_size": 2.3}, "B2GP-PLYP-D3(BJ) against ωB97M-V": {"on_each_member's_sign": {"agree": 2, "disagree": 0}, "on_each_pair's_order": {"agree": 1, "disagree": 0}, "mean_difference": 0.015, "mean_absolute_difference_as_percent_of_the_mean_size": 0.1, "mean_absolute_difference_in_changes_between_members_as_percent_of_their_mean_size": 1.1}, "CCSD(T) against ωB97M-V": {"on_each_member's_sign": {"agree": 2, "disagree": 0}, "on_each_pair's_order": {"agree": 1, "disagree": 0}, "mean_difference": 0.135, "mean_absolute_difference_as_percent_of_the_mean_size": 0.9, "mean_absolute_difference_in_changes_between_members_as_percent_of_their_mean_size": 3.4}}}, {"quantity": "the threshold at 0 K of dissociative attachment, with the electron on what remains, in eV", "methods_and_checks": ["A threshold is the least energy that an electron has to bring for the parts at rest, with no barrier or resonance calculated, and a negative one means that the step gives out energy. Single points in PySCF, in a triple-zeta basis with diffuse functions (quadruple zeta for CCSD(T)), on ωB97X-D3(BJ) structures, with a shared spin–orbit shift and, unless the value is vertical, zero-point energy. A member may never have been made. Each ion has the lowest form that any start reached. Other isomers weren't searched for, and may lie lower. Thresholds of attachment aren't checked against measurements."], "members": [{"member": "e⁻ + BF2(OH) → BF(OH)⁻ + F", "ωB97M-V": 6.43, "PBE0-D3(BJ)": 6.45, "r²SCAN-D4": 6.54, "B2GP-PLYP-D3(BJ)": 6.53, "CCSD(T)": 6.45}, {"member": "e⁻ + BF(OH)2 → B(OH)2⁻ + F", "ωB97M-V": 6.7, "PBE0-D3(BJ)": 6.7, "r²SCAN-D4": 6.77, "B2GP-PLYP-D3(BJ)": 6.77, "CCSD(T)": 6.67}], "agreement": {"margin": 0.05, "all methods": {"on_each_member's_sign": {"agree": 2, "disagree": 0}, "on_each_pair's_order": {"agree": 1, "disagree": 0}}, "PBE0-D3(BJ) against ωB97M-V": {"on_each_member's_sign": {"agree": 2, "disagree": 0}, "on_each_pair's_order": {"agree": 1, "disagree": 0}, "mean_difference": 0.01, "mean_absolute_difference_as_percent_of_the_mean_size": 0.2, "mean_absolute_difference_in_changes_between_members_as_percent_of_their_mean_size": 7.4}, "r²SCAN-D4 against ωB97M-V": {"on_each_member's_sign": {"agree": 2, "disagree": 0}, "on_each_pair's_order": {"agree": 1, "disagree": 0}, "mean_difference": 0.09, "mean_absolute_difference_as_percent_of_the_mean_size": 1.4, "mean_absolute_difference_in_changes_between_members_as_percent_of_their_mean_size": 14.8}, "B2GP-PLYP-D3(BJ) against ωB97M-V": {"on_each_member's_sign": {"agree": 2, "disagree": 0}, "on_each_pair's_order": {"agree": 1, "disagree": 0}, "mean_difference": 0.085, "mean_absolute_difference_as_percent_of_the_mean_size": 1.3, "mean_absolute_difference_in_changes_between_members_as_percent_of_their_mean_size": 11.1}, "CCSD(T) against ωB97M-V": {"on_each_member's_sign": {"agree": 2, "disagree": 0}, "on_each_pair's_order": {"agree": 1, "disagree": 0}, "mean_difference": -0.005, "mean_absolute_difference_as_percent_of_the_mean_size": 0.4, "mean_absolute_difference_in_changes_between_members_as_percent_of_their_mean_size": 18.5}}}]}